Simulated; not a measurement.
{"formula": "C18H16N2O2", "space_group": "P-1", "property": "Bader charges", "method": {"name": "r²SCAN+rVV10, with Bader's analysis of the density", "program": "our DFT code", "known_error": "In our tests on over 100 crystals, our DFT code's and VASP's mean charges of an element differed by 0.01 e in the median, and by about 0.3 e at most, in perchlorates, where our DFT code's match a calculation with all the electrons."}, "notes": ["Sites are numbered by element in the order of the structure's list, and are given only where an element's atoms differ by 0.05 e or more.", "A Bader charge is not an oxidation state: in a salt it's usually smaller, and in an alloy it also counts how the atoms share the space.", "Our own script averages the atoms' charges, and gives any maximum of the density on a bond between two like atoms of a non-metal or metalloid to those atoms.", "The remaining notes are on the crystal's structure and ground state.", "In a crystal of molecules, the gap in r²SCAN+rVV10 was typically 35 to 45% narrower than by G₀W₀ in our tests."], "structure": {"cell": {"a": 7.333, "b": 9.826, "c": 10.404, "alpha": 79.22, "beta": 74.16, "gamma": 76.55}, "sites": [["C", "2i", 0.0226, 0.154, 0.1598], ["C", "2i", 0.0503, 0.1519, 0.4206], ["C", "2i", 0.1312, 0.8258, 0.6054], ["C", "2i", 0.145, 0.8245, 0.7369], ["C", "2i", 0.1594, 0.6331, 0.302], ["C", "2i", 0.1695, 0.5348, 0.2193], ["C", "2i", 0.2036, 0.1348, 0.1875], ["C", "2i", 0.2066, 0.7633, 0.2433], ["C", "2i", 0.2184, 0.1331, 0.319], ["C", "2i", 0.2281, 0.5683, 0.0791], ["C", "2i", 0.2392, 0.4636, 0.9943], ["C", "2i", 0.2632, 0.7887, 0.1035], ["C", "2i", 0.3022, 0.4753, 0.8594], ["C", "2i", 0.3154, 0.3652, 0.7799], ["C", "2i", 0.3208, 0.1323, 0.7672], ["C", "2i", 0.3431, 0.3975, 0.6397], ["C", "2i", 0.3492, 0.1562, 0.6278], ["C", "2i", 0.3599, 0.2923, 0.5628], ["H", "2i", 0.0132, 0.1532, 0.0578], ["H", "2i", 0.061, 0.1486, 0.5229], ["H", "2i", 0.1141, 0.6092, 0.4108], ["H", "2i", 0.1327, 0.432, 0.2608], ["H", "2i", 0.2013, 0.8447, 0.3024], ["H", "2i", 0.1901, 0.3683, 0.0484], ["H", "2i", 0.2618, 0.8116, 0.5255], ["H", "2i", 0.3028, 0.8888, 0.0542], ["H", "2i", 0.3151, 0.7662, 0.8585], ["H", "2i", 0.3156, 0.0267, 0.8203], ["H", "2i", 0.3473, 0.571, 0.8026], ["H", "2i", 0.3604, 0.1197, 0.3371], ["H", "2i", 0.3389, 0.158, -0.0007], ["H", "2i", 0.3497, 0.5055, 0.5938], ["H", "2i", 0.3623, 0.0693, 0.5733], ["H", "2i", 0.3827, 0.3149, 0.454], ["O", "2i", 0.3229, 0.8037, 0.7602], ["O", "2i", 0.3677, 0.117, 0.0892], ["N", "2i", 0.2749, 0.6949, 0.0231], ["N", "2i", 0.3042, 0.2328, 0.8419]], "relaxed_in": "r²SCAN+rVV10", "starting_structure": "a measured one from the Crystallography Open Database"}, "values": {"mean_charges_e": {"C": 0.16, "H": 0.14, "O": -1.23, "N": -1.32}, "charges_of_unlike_sites_e": {"C1": -0.05, "C2": -0.05, "C3": -0.04, "C4": 0.55, "C5": -0.04, "C6": -0.03, "C7": 0.55, "C8": -0.03, "C9": -0.05, "C10": 0.55, "C11": -0.02, "C12": 0.56, "C13": -0.03, "C14": 0.55, "C15": 0.56, "C16": -0.04, "C17": -0.03, "C18": -0.04, "H1": 0.06, "H2": 0.04, "H3": 0.06, "H4": 0.08, "H5": 0.08, "H6": 0.08, "H7": 0.04, "H8": 0.1, "H9": 0.63, "H10": 0.1, "H11": 0.09, "H12": 0.07, "H13": 0.62, "H14": 0.06, "H15": 0.07, "H16": 0.08}, "mean_basin_volumes_Å3": {"C": 10.7, "H": 5.8, "O": 15.8, "N": 14.2}}, "ground_state": {"method": "r²SCAN+rVV10", "program": "our DFT code", "energy_above_hull_meV_per_atom": 199, "magnetic_order": "none"}, "notes_on_the_results": {"notes": ["The remaining notes are on the crystal's structure and ground state.", "Its volume ends 6% smaller than in the measured structure from which it began. The calculation leaves out thermal and zero-point expansion."]}, "run_times": {"this_property": ["Our DFT code, r²SCAN+rVV10 single point with Bader charges (76 atoms, 60 k-points): 44 s on 16 vCPUs (AMD EPYC)."]}}